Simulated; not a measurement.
{"kind": "a ferroelectric domain wall in a random alloy", "material": "Al₀.₅₈₃Mg₀.₂₀₈Ti₀.₂₀₈N", "phase": "wurtzite (P6₃mc), whose non-polar parent has flat hexagonal layers. That phase is assumed, and needn't be the stable one, nor switch in practice", "condition": "on its own relaxed lattice", "wall": "180° wall on (11-20), the armchair inversion boundary", "method": "Plane-wave PAW DFT at 0 K, with no applied field and no zero-point energy, in the DFT code, whose builds are named with the runs below. The main method is r²SCAN+rVV10, on whose forces the structures were relaxed. The periodic cell has 240 sites and two walls, and is 24 Å long. It holds one random arrangement (number 1), with the guests spread evenly over the planes, and its lattice is the single domain's, relaxed in the host's shape. The wall's energy is the mean of four walls, from two cells in which the domains have changed places, so that the alloy's local preference for either domain cancels. One wall was then put at four places, 1.6 Å apart, which climbing elastic bands join, with the wall held flat, so that all the rows of atoms in one plane reverse together. A wall that moves row by row meets lower barriers. The learned potential PET-MAD proposed starts and steps. It relaxed 6 shaken copies of each single domain, 11 of each place of the wall and several starting paths for each band, and DFT tried the lowest. A copy of a single domain in which a row had reversed wasn't counted, though in a rich alloy one can be lower. The values in r²SCAN, PBEsol, LDA and HSE06 are single points on the main method's structures, stretched as each one's lattice of the pure host is, which tend to agree better than separate relaxations would. In a rich alloy the pure host's stretch leaves the other methods under stress. The DFT code's energies are on a shifted 2×2×1 k-mesh, at a cutoff of 540 eV (510 in HSE06). Its search for lower electronic states was on for each of those points, which were closed shells, without spin.", "numerical_checks": "One arrangement in a small cell is only a sample. Along one series of AlScN the wall's energy strayed from a smooth trend by up to about 20%. Barriers hold only for the cell that is named, since in AlN eight lone defects' effects on one changed by 100% of their mean size, on average, in a cell of twice the area.", "series": ["The 180° wall on (11-20), the armchair inversion boundary, in AlN alloyed with Mg and Ti in the ratio 1:1, in arrangement 1, changing the share of its Al that is replaced", "The 180° wall on (11-20), the armchair inversion boundary, in AlN with about 42% of its Al replaced, in arrangement 1, changing the guests"], "lab_check": "No measured barrier or binding energy was found, nor any directly measured wall energy, so those are unchecked. The main method met five of six marks on walls' structure and gap, which were set beforehand. At GaN's (10-10) wall one domain's Ga layers lie 7.5 pm along c from the other's N layers, against a measured 8 ± 1 (7% less), and the wall expands by 4.7 pm, against 0 ± 4, which is the miss (1.7% of the planes' spacing; Labat et al., doi:10.1021/acsnano.5b03857). That plane is lower than (11-20), as is seen. The gap there is unchanged within 0.4%, where luminescence suggests a fall of 0.55% (arXiv:1607.04036). That met its mark only barely, so small changes of a gap shouldn't be trusted. In GaN with 31% Sc, the steps between facing columns are 2% larger for the metals, and 15% smaller for N, than those imaged in a film that its authors modelled at that share (arXiv:2312.08645).", "wall_energy_mJ_per_m2": {"r²SCAN+rVV10": 228, "r²SCAN": 218, "PBEsol": 215, "LDA": 226, "HSE06": 215}, "mean_barrier_of_the_three_steps_in_both_directions_mJ_per_m2": {"r²SCAN+rVV10": 204, "r²SCAN": 206, "PBEsol": 185, "LDA": 193, "HSE06": 202}, "agreement": "The methods agree on the sign of the wall's energy, and span 6% of the largest value. The methods agree on the sign of the mean barrier to one step of the wall, and span 10% of the largest value.", "frame": "The wall lies in the xy plane, with the domain A above it and B below, and a step moves it upwards, so that B grows. From the non-polar parent, A's cations are shifted against its anions towards +x, and B's towards −x, and at a 90° wall both towards +z as well. A row is a line of atoms along x.", "steps": [{"band": 1, "cations_in_the_rows_that_reverse": {"Al": 5, "Mg": 2, "Ti": 1}, "barrier_upwards_and_downwards_eV": {"r²SCAN+rVV10": [1.576, 1.659], "r²SCAN": [1.589, 1.674], "PBEsol": [1.444, 1.521], "LDA": [1.486, 1.56], "HSE06": [1.561, 1.65]}}, {"band": 2, "cations_in_the_rows_that_reverse": {"Ti": 2, "Al": 4, "Mg": 2}, "barrier_upwards_and_downwards_eV": {"r²SCAN+rVV10": [1.403, 1.486], "r²SCAN": [1.424, 1.506], "PBEsol": [1.289, 1.377], "LDA": [1.316, 1.4], "HSE06": [1.407, 1.49]}}, {"band": 3, "cations_in_the_rows_that_reverse": {"Al": 5, "Ti": 2, "Mg": 1}, "barrier_upwards_and_downwards_eV": {"r²SCAN+rVV10": [1.089, 1.285], "r²SCAN": [1.097, 1.295], "PBEsol": [0.965, 1.161], "LDA": [0.988, 1.191], "HSE06": [1.061, 1.255]}}], "in_r²SCAN+rVV10": {"lattice_Å": {"a": 3.208, "c": 5.003}, "shift_between_the_domains_as_a_share_of_the_pure_host's": 0.948, "wall's_area_in_the_cell_Å2": 111.2, "pure_host's_wall_energy_mJ_per_m2": 299, "bonds_and_charges": {"about": "An ion's neighbours are the counter-ions within 1.27 times the mean of its three shortest bonds.", "in_a_single_domain": {"Al": {"ions_by_number_of_neighbours": {"4": 70}, "shortest_mean_longest_bond_Å": [1.78, 1.903, 2.051], "least_and_most_Bader_charge": [2.49, 2.5]}, "N": {"least_and_most_Bader_charge": [-2.5, -1.74]}, "Mg": {"ions_by_number_of_neighbours": {"4": 25}, "shortest_mean_longest_bond_Å": [1.961, 2.055, 2.161], "least_and_most_Bader_charge": [1.69, 1.7]}, "Ti": {"ions_by_number_of_neighbours": {"4": 25}, "shortest_mean_longest_bond_Å": [1.772, 1.928, 2.054], "least_and_most_Bader_charge": [2.0, 2.05]}}, "within_2.9_Å_of_the_walls": {"Al": {"ions_by_number_of_neighbours": {"4": 38}, "shortest_mean_longest_bond_Å": [1.76, 1.898, 2.015], "least_and_most_Bader_charge": [2.49, 2.5]}, "N": {"least_and_most_Bader_charge": [-2.5, -1.84]}, "Mg": {"ions_by_number_of_neighbours": {"4": 13}, "shortest_mean_longest_bond_Å": [1.956, 2.061, 2.224], "least_and_most_Bader_charge": [1.7, 1.71]}, "Ti": {"ions_by_number_of_neighbours": {"4": 13}, "shortest_mean_longest_bond_Å": [1.771, 1.926, 2.075], "least_and_most_Bader_charge": [2.01, 2.04]}}}}, "gap_on_the_k-mesh,_which_misses_Γ,_in_a_single_domain_and_with_the_walls_eV": {"r²SCAN+rVV10": [1.61, 1.55], "HSE06": [2.46, 2.41]}, "structure_in_r²SCAN+rVV10": {"about": "The atoms within 2.9 Å of the plane where the domains were joined, in Å.", "cell": [[10.005, 0.0, 0.0], [0.0, 11.113, 0.0], [-0.006, 2.736, 24.133]], "atoms": ["Mg -0.191 4.539 -2.405", "Al 2.193 6.334 -2.353", "N 0.338 6.508 -2.391", "N 2.685 4.518 -2.455", "Ti -0.232 10.121 -2.446", "Al 2.248 0.938 -2.474", "N 0.339 0.867 -2.403", "N 2.827 10.233 -2.559", "Mg 4.768 4.579 -2.446", "Al 7.210 6.397 -2.349", "N 5.391 6.481 -2.272", "N 7.708 4.540 -2.411", "Ti 4.767 10.123 -2.448", "Al 7.294 0.846 -2.504", "N 5.382 0.843 -2.510", "N 7.864 10.161 -2.577", "Al -0.250 1.827 -0.861", "Al 2.230 3.634 -0.847", "N 0.391 3.466 -0.828", "N 2.865 1.769 -0.866", "Al -0.259 7.292 -0.823", "Mg 2.410 9.124 -0.859", "N 0.187 9.191 -0.835", "N 2.808 7.197 -0.848", "Ti 4.824 1.771 -0.863", "Al 7.267 3.648 -0.820", "N 5.374 3.454 -0.815", "N 7.790 1.765 -0.911", "Al 4.719 7.324 -0.825", "Mg 7.320 9.104 -0.873", "N 5.119 9.235 -0.797", "N 7.868 7.209 -0.830", "Ti 0.376 10.133 0.824", "Al 2.871 0.912 0.841", "N -0.215 0.882 0.867", "N 2.329 10.249 0.880", "Mg 0.350 4.538 0.852", "Al 2.941 6.339 0.792", "N -0.147 6.488 0.858", "N 2.557 4.517 0.815", "Al 5.398 10.103 0.847", "Ti 7.837 0.880 0.833", "N 4.833 0.807 0.882", "N 7.289 10.262 0.817", "Mg 5.291 4.623 0.857", "Al 7.953 6.323 0.805", "N 4.817 6.574 0.867", "N 7.440 4.518 0.825", "Al 0.402 7.323 2.364", "Ti 2.866 9.227 2.438", "N -0.019 9.147 2.315", "N 2.324 7.310 2.402", "Al 0.397 1.836 2.490", "Al 2.898 3.631 2.399", "N -0.233 3.520 2.473", "N 2.334 1.804 2.389", "Al 5.414 7.333 2.384", "Mg 7.911 9.190 2.438", "N 4.876 9.223 2.457", "N 7.307 7.230 2.407", "Ti 5.363 1.797 2.477", "Al 7.965 3.648 2.373", "N 4.803 3.553 2.579", "N 7.293 1.805 2.506"]}, "run_times": ["r²SCAN+rVV10 relaxation of the unit cell, with starts or steps proposed by the learned potential PET-MAD, and its Berry phases (4 atoms): 26 s on 8 vCPUs (AMD EPYC).", "r²SCAN+rVV10 relaxations and elastic bands of a clean wall in the DFT code, with starts or steps proposed by the learned potential PET-MAD (60 atoms): 322 s on 8 vCPUs (AMD EPYC).", "r²SCAN+rVV10 single points, with a search for lower electronic states (60 atoms): 61 s on 8 vCPUs (AMD EPYC).", "r²SCAN+rVV10 relaxations of the alloy's two single domains, in the DFT code, with starts or steps proposed by the learned potential PET-MAD (240 atoms): 329 s on 16 vCPUs (AMD EPYC 9R45).", "r²SCAN+rVV10 relaxations of the alloy with the wall at one place, in the DFT code, with starts or steps proposed by the learned potential PET-MAD, 5 runs (240 atoms): 320 to 704 s each on 16 vCPUs (AMD EPYC, Intel Xeon).", "r²SCAN+rVV10 elastic bands of one step of the wall, in the DFT code, with starts or steps proposed by the learned potential PET-MAD, 3 runs (240 atoms): 1,521 to 2,641 s each on 16 vCPUs (AMD EPYC, Intel Xeon).", "r²SCAN+rVV10 single points, with a search for lower electronic states (240 atoms): 3,237 s on 16 vCPUs (Intel Xeon).", "r²SCAN relaxation of the unit cell, with starts or steps proposed by the learned potential PET-MAD, and its Berry phases (4 atoms): 22 s on 8 vCPUs (AMD EPYC).", "r²SCAN single points, with a search for lower electronic states (240 atoms): 1,940 s on 16 vCPUs (Intel Xeon).", "PBEsol relaxation of the unit cell, with starts or steps proposed by the learned potential PET-MAD, and its Berry phases (4 atoms): 20 s on 8 vCPUs (AMD EPYC).", "PBEsol single points, with a search for lower electronic states (240 atoms): 465 s on 16 vCPUs (Intel Xeon).", "LDA relaxation of the unit cell, with starts or steps proposed by the learned potential PET-MAD, and its Berry phases (4 atoms): 17 s on 8 vCPUs (AMD EPYC).", "LDA single points, with a search for lower electronic states (240 atoms): 390 s on 16 vCPUs (AMD EPYC).", "HSE06 relaxation of the unit cell, with starts or steps proposed by the learned potential PET-MAD (4 atoms): 19 s on 8 vCPUs (AMD EPYC).", "HSE06 single points, with a search for lower electronic states (240 atoms): 12,004 s on 16 vCPUs (AMD EPYC)."]}